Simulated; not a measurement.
{"formula": "VRuAg2", "space_group": "P4/nmm", "property": "optical response and colour of a metal", "method": {"name": "r²SCAN", "program": "dft", "known_error": "In our tests on 21 metals, its reflectance near 633 nm missed the measured one by 4 percentage points in the median, but by 19 to 28 in copper, TiN and AuAl₂, and in an earlier test by 38 in VN."}, "notes": ["The spectrum is that of independent particles, without local fields or spin–orbit coupling. The free electrons' damping isn't calculated, but taken as 0.1 eV. The transitions between bands are smeared by 0.1 eV, and their lifetimes, which would smooth peaks and dips, are left out.", "A reflectance is a flat surface's at normal incidence, and the colour is that of its mirror reflection in daylight. They and ε are means over polarisations. The film is free-standing and has that mean ε, and the sunlight is AM1.5G. The sphere is far smaller than the wavelength, and a value for a range is a mean over photon energy. The dip is the lowest clear local minimum from 390 to 750 nm, and its place is only rough.", "r²SCAN puts the filled d bands of Ag too high, so any transitions from them begin too low, in a true metal by some tenths of an eV.", "The lowest plasmon is taken as the first energy at which ε₁ rises through zero with an ε₂ under 2, or under 5 if that zero is sharp. The strongest peak of energy loss can lie far higher. Over 8 eV ε₁ often grazes zero, so the plasmon can be many eV wide, and another zero could have counted. Its energy hasn't been tested against measurement."], "values": {"unscreened_plasma_energy_of_free_electrons_eV": 5.21, "least_unscreened_plasma_energy_over_polarisations_eV": 3.21, "polarisation_of_plasmon_and_onset": "across c", "lowest_plasmon_eV": 10.1, "interband_onset_eV": null, "reflectance_percent": {"450 nm": 62, "550 nm": 62, "633 nm": 63, "650 nm": 64}, "permittivity_at_633_nm": {"ε1": -6.1, "ε2": 24}, "dip_in_reflectance": {"wavelength_nm": 400, "reflectance_percent": 57}, "interband_ε2": {"0.5 eV": 79, "0.75 eV": 62, "1 eV": 46, "1.25 eV": 52, "1.5 eV": 31, "2 eV": 24, "3 eV": 15, "5 eV": 8.2}, "plasmonic_quality_−ε1/ε2_at_633_nm": 0.25, "colour_CIELAB": {"L*": 83, "a*": 0, "b*": 1, "C*": 1}, "sunlight_absorbed_by_an_opaque_piece_percent": 32, "daylight_through_a_10_nm_film_percent": 17, "width_of_hyperbolic_range_eV": 0.0, "absorption_of_a_small_sphere_in_water_um2_per_um3": {"400 to 700 nm": 13, "700 to 1350 nm": 3.6}, "mean_interband_ε2_from_800_to_2500_nm": 52}, "structure": {"origin_choice": 2, "cell": {"a": 2.939, "c": 14.305}, "sites": [["V", "2c", 0.25, 0.25, 0.0546], ["Ru", "2c", 0.25, 0.25, 0.8532], ["Ag", "2c", 0.25, 0.25, 0.2901], ["Ag", "2c", 0.25, 0.25, 0.5704]], "relaxed_in": "r²SCAN", "starting_structure": "a calculated one from the Alexandria database"}, "ground_state": {"method": "r²SCAN", "program": "dft", "energy_above_hull_meV_per_atom": 97, "magnetic_order": "none"}, "notes_on_the_results": {"notes": ["The free electrons' plasma energy is 5.21 eV (6.0 across c and 3.2 along c). The plasmon is given for light polarised across c, where the crystal conducts best. With the transitions between bands, the lowest plasmon lies at 10.10 eV, where that polarisation's ε₁ rises through zero and ε₂, with the free electrons' part, is 1.5.", "For light polarised across c, the ε₂ of the transitions between bands is already over 1 at 0.3 eV, the lowest energy that is looked at, so no onset is given. A clear window, in which it stays under 1 just above the plasmon, is looked for only where the plasmon lies under 5 eV.", "At 633 nm, depending on the polarisation, it reflects 61% across c and 68% along c, a contrast of 7 points.", "The absorption of a small sphere of it in water has no strong, clear peak between 0.5 and 5 eV, but rises to 66 μm² per μm³ by 5 eV. The sphere's plasmon needs ε₁ near −3.5 and a small ε₂.", "From 0.54 eV to 1.21 eV, ε₁ is negative for one polarisation and positive for another. But to count as hyperbolic it has to be larger in size than ε₂ in both, and no such range is 0.05 eV wide. Within that stretch it comes nearest at 1.08 eV, where ε is −25 + 37i across c and 24 + 68i along c."]}, "run_times": {"this_property": ["r²SCAN single point with independent-particle optics (8 atoms, 484 k-points, 242-point k-mesh for the optics, 127 bands, k·p interpolation between the k-points): 81 s on 4 vCPUs (Intel Xeon)."]}}